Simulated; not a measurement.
{"material": "amorphous SiO₂/largely crystalline HfO₂ with an oxide layer of 50% Li and 50% Nb", "family": "dipole layers between amorphous silica and largely crystalline hafnia", "design": {"dopant": "Li", "codopant": "Nb", "share": 50}, "added_cations_1e14_per_cm2": {"Li": 3.63, "Nb": 3.63}, "method": "Learned potentials made this structure. NEP89 quenched the two films, and PET-MAD relaxed them, and then, with every mass set to 25 u, melted the middle of the stack at 5000 K, held it at 3200 K for 4.5 ps, cooled it to 1400 K in 9 ps and then to 100 K, and relaxed it. r²SCAN at 500 eV (PAW, Γ point, dipole correction) then relaxed it for up to 12 steps, towards 0.12 eV/Å. Atoms tagged 0 stayed where the potentials put them, and those tagged 2 moved as one body. The undoped stacks' and crystalline oxides' values were calculated beforehand in the DFT code, with the same PAW files. A threshold shift is the vacuum step of a blank, which is the same stack with a layer of HfO₂, less this stack's.", "check_against_measurements": "This method missed its check: for six elements, differences between mean shifts were 0.32 V off, where 0.25 was allowed and predicting no change gives 0.44. That supports a large change's direction, and not its size. The other quantities are unchecked. No measured shift was compared for Li. No measured shift was compared for Nb.", "limits": "There is no silicon channel, gate metal or fixed charge, and the layer was put at the interface by hand. The potentials have no explicit long-range electrostatics. PET-MAD's energies favour large dipoles more than r²SCAN's do, so it probably exaggerates differences between layers. The slab's free faces can set its gap. The melt's height is fixed by an assumed volume for each oxide, which the added thickness mostly repeats.", "note": "This is one small glass. Its step scatters from glass to glass by 0.6 to 1.2 V, depending on the layer, so only the mean of many is a prediction. A state's shares are as the DFT code divides it among the atoms, and another division would give other shares.", "zero_of_the_shifts": "The blank only adds HfO₂ to HfO₂, which should shift nothing, yet its vacuum step lies 0.26 ± 0.05 V from that of the stack with no layer, for an unknown cause. So the zero of these shifts is unsure by about that much, and those from the blank were mostly more negative than the measured ones.", "threshold_shift_of_all_cells_V": {"mean": -0.575, "standard_error": 0.079, "cells": 125, "mean_from_the_stack_with_no_layer": -0.315}, "r2SCAN": {"vacuum_step_hafnia_less_silica_eV": -1.433, "slab_gap_eV": 2.967, "highest_filled_state_shares": {"Si": 0.05, "O": 0.93, "Hf": 0.0, "Li": 0.02, "Nb": 0.0}, "lowest_empty_state_shares": {"Si": 0.01, "O": 0.32, "Hf": 0.04, "Li": 0.0, "Nb": 0.63}, "threshold_shift_V": 0.186, "largest_force_left_eV_per_angstrom": 0.119, "dopants": {"Li": {"effective_coordination_number": 2.68, "oxygen_bond_angstrom": 1.962, "share_of_its_oxygens_on_Si": 0.5, "share_of_its_oxygens_on_Hf": 0.4}, "Nb": {"effective_coordination_number": 4.17, "oxygen_bond_angstrom": 1.892, "share_of_its_oxygens_on_Si": 0.38, "share_of_its_oxygens_on_Hf": 0.44}}, "Si_O_Si_bridges": 43, "oxygens_on_one_Si": 10, "O_O_bonds": 0}, "structure_from_the_learned_potentials": {"cell_angstrom": [10.5, 10.5, 29.0], "elements": "Si O O O O O O Si O Si O O Si O Si Si O O O O O O O Si O Si Si Si O Si O O Si O Si O O O Si Si O O O O O O Si Si O O O O O O Si Si O O O O O Si Si O O O O Si O Si O Si Hf O O Hf O O Hf Hf Hf O O Hf O O Hf O O O O O O Hf Hf O O Hf O O O O O O O O Hf O O Hf O O Hf Hf O O Hf O O O O O O Hf O Hf O O O Hf O O O Hf Hf Hf Hf O O O O O Hf Hf Li O O O O O Nb O Li O Li O Nb Nb Li Nb O O O O", "tags": "11101010101011101001100101010110001111101001011000011100110100110100000121111222111222112121221211121112111222122122121122212111121221212121222211111111111111111111", "positions_angstrom": [[8.397, 3.717, 11.939], [2.777, 10.433, 11.496], [0.863, 6.278, 14.158], [4.388, 4.452, 6.308], [2.119, 7.715, 11.646], [7.135, 4.186, 6.241], [2.002, 2.468, 11.934], [8.097, 5.47, 6.617], [7.452, 2.355, 12.198], [2.338, 1.19, 6.053], [6.343, 1.362, 10.039], [5.652, 2.505, 7.686], [5.403, 7.222, 9.858], [6.825, 6.467, 10.179], [10.022, 7.277, 14.137], [0.326, 8.301, 8.678], [8.122, 9.285, 11.312], [5.387, 7.601, 8.286], [7.51, 8.94, 7.219], [6.58, 8.203, 13.204], [3.337, 5.842, 12.797], [2.685, 3.723, 8.021], [7.8, 0.941, 7.81], [1.023, 3.534, 11.074], [9.202, 10.196, 5.664], [6.191, 1.518, 11.651], [0.176, 9.542, 5.995], [2.798, 6.228, 11.349], [9.549, 5.746, 5.916], [3.227, 1.519, 11.36], [9.582, 7.501, 12.575], [5.148, 8.707, 6.024], [6.307, 1.23, 8.457], [0.181, 9.492, 7.61], [1.797, 9.197, 11.05], [9.019, 6.735, 15.234], [9.752, 7.994, 9.851], [4.009, 6.445, 10.264], [7.352, 5.159, 9.363], [5.132, 10.328, 6.28], [8.244, 4.733, 13.088], [1.743, 5.409, 6.08], [5.978, 4.854, 8.522], [1.697, 5.031, 10.953], [0.517, 6.892, 7.887], [3.395, 1.805, 9.773], [5.197, 5.471, 16.15], [0.481, 6.482, 6.313], [0.49, 7.967, 5.528], [2.345, 2.781, 5.595], [3.814, 0.568, 5.735], [6.17, 0.064, 12.347], [1.667, 8.884, 9.463], [10.049, 3.305, 11.728], [2.765, 4.144, 6.45], [6.256, 7.944, 6.955], [7.917, 4.103, 10.41], [5.545, 8.566, 10.771], [8.501, 5.274, 8.192], [4.644, 1.986, 11.996], [6.557, 0.323, 5.618], [7.849, 10.387, 6.548], [6.617, 9.106, 11.858], [0.296, 9.64, 11.596], [1.267, 0.123, 5.423], [0.966, 2.79, 9.624], [5.297, 0.058, 7.906], [2.272, 2.344, 8.766], [1.971, 1.234, 7.636], [5.749, 4.013, 7.132], [7.004, 6.656, 6.337], [9.554, 8.566, 11.369], [9.955, 2.131, 23.142], [4.193, 2.129, 17.691], [3.818, 5.352, 15.239], [0.425, 5.636, 19.485], [9.782, 3.931, 19.656], [3.557, 3.88, 23.568], [2.114, 7.379, 22.047], [4.705, 5.628, 23.134], [2.852, 3.783, 18.054], [7.166, 9.127, 17.934], [2.291, 7.477, 16.197], [9.953, 5.631, 23.15], [5.955, 5.629, 21.55], [5.997, 0.378, 23.516], [0.384, 2.093, 19.527], [4.41, 5.558, 17.621], [8.805, 7.382, 23.577], [10.004, 0.482, 16.371], [8.808, 0.387, 23.576], [9.757, 0.286, 19.617], [8.806, 3.879, 23.572], [4.704, 9.126, 23.14], [0.379, 9.072, 19.544], [0.704, 9.124, 21.565], [1.69, 9.142, 18.026], [8.386, 3.957, 18.103], [0.19, 8.737, 14.618], [0.748, 3.882, 23.515], [4.514, 3.883, 19.505], [3.758, 8.253, 14.136], [7.069, 3.83, 19.833], [3.232, 9.127, 21.753], [9.745, 7.373, 19.771], [1.85, 0.381, 19.896], [3.027, 7.419, 18.166], [8.484, 2.132, 21.753], [0.748, 0.381, 23.515], [7.37, 7.381, 22.043], [7.014, 2.035, 17.805], [3.556, 7.379, 23.567], [9.955, 9.13, 23.152], [5.689, 5.57, 19.442], [8.483, 9.133, 21.766], [3.229, 5.629, 21.751], [8.351, 0.371, 18.146], [0.711, 2.13, 21.559], [9.202, 3.775, 16.136], [7.118, 0.395, 19.844], [0.703, 5.634, 21.563], [3.235, 2.128, 21.758], [5.998, 3.886, 23.515], [5.673, 2.153, 19.37], [3.557, 0.377, 23.571], [5.695, 9.129, 19.378], [1.81, 3.744, 19.842], [1.602, 1.968, 17.916], [1.83, 7.466, 19.908], [7.371, 0.382, 22.048], [9.618, 5.717, 17.88], [8.482, 5.632, 21.762], [5.996, 7.375, 23.511], [8.349, 7.357, 18.254], [7.368, 3.882, 22.043], [3.091, 0.379, 18.136], [4.703, 2.129, 23.147], [7.099, 7.422, 19.897], [5.957, 2.135, 21.564], [6.178, 4.261, 15.918], [0.747, 7.381, 23.524], [5.958, 9.125, 21.558], [2.119, 3.879, 22.042], [2.12, 0.378, 22.044], [10.285, 5.461, 16.043], [4.228, 9.142, 17.861], [7.118, 5.685, 18.009], [4.587, 7.308, 19.542], [4.588, 0.414, 19.592], [5.797, 10.084, 15.433], [0.714, 9.55, 16.245], [9.494, 2.169, 18.012], [5.806, 2.46, 16.295], [9.71, 8.905, 17.714], [0.291, 1.546, 12.735], [1.939, 5.654, 18.19], [2.712, 6.656, 14.49], [0.178, 2.553, 16.123], [7.934, 4.979, 14.834], [5.53, 8.509, 14.756], [2.211, 0.064, 16.095], [0.307, 2.131, 14.429], [5.787, 6.996, 15.906], [1.537, 3.852, 16.375]]}, "structure_after_r2SCAN": {"cell_angstrom": [10.5, 10.5, 29.0], "elements": "Si O O O O O O Si O Si O O Si O Si Si O O O O O O O Si O Si Si Si O Si O O Si O Si O O O Si Si O O O O O O Si Si O O O O O O Si Si O O O O O Si Si O O O O Si O Si O Si Hf O O Hf O O Hf Hf Hf O O Hf O O Hf O O O O O O Hf Hf O O Hf O O O O O O O O Hf O O Hf O O Hf Hf O O Hf O O O O O O Hf O Hf O O O Hf O O O Hf Hf Hf Hf O O O O O Hf Hf Li O O O O O Nb O Li O Li O Nb Nb Li Nb O O O O", "tags": "11101010101011101001100101010110001111101001011000011100110100110100000121111222111222112121221211121112111222122122121122212111121221212121222211111111111111111111", "positions_angstrom": [[8.403, 3.651, 11.915], [2.785, 10.375, 11.484], [0.992, 5.884, 14.045], [4.388, 4.452, 6.308], [2.214, 7.65, 11.65], [7.135, 4.186, 6.241], [2.007, 2.398, 11.941], [8.097, 5.47, 6.617], [7.481, 2.28, 12.162], [2.338, 1.19, 6.053], [6.344, 1.301, 10.041], [5.652, 2.505, 7.686], [5.428, 7.202, 9.858], [6.849, 6.448, 10.175], [10.145, 6.877, 14.09], [0.326, 8.301, 8.678], [8.167, 9.091, 11.46], [5.387, 7.601, 8.286], [7.51, 8.94, 7.219], [6.527, 8.047, 13.249], [3.481, 5.754, 12.78], [2.685, 3.723, 8.021], [7.8, 0.941, 7.81], [1.047, 3.49, 11.093], [9.202, 10.196, 5.664], [6.213, 1.429, 11.654], [0.176, 9.542, 5.995], [2.872, 6.163, 11.36], [9.549, 5.746, 5.916], [3.236, 1.455, 11.356], [9.695, 7.236, 12.548], [5.148, 8.707, 6.024], [6.307, 1.23, 8.457], [0.181, 9.492, 7.61], [1.82, 9.117, 11.07], [9.181, 6.304, 15.211], [9.768, 7.949, 9.859], [4.057, 6.388, 10.25], [7.362, 5.14, 9.363], [5.132, 10.328, 6.28], [8.244, 4.635, 13.09], [1.743, 5.409, 6.08], [5.978, 4.854, 8.522], [1.755, 4.972, 10.99], [0.517, 6.892, 7.887], [3.391, 1.797, 9.778], [5.272, 5.027, 16.188], [0.481, 6.482, 6.313], [0.49, 7.967, 5.528], [2.345, 2.781, 5.595], [3.814, 0.568, 5.735], [6.256, -0.01, 12.374], [1.665, 8.855, 9.477], [10.068, 3.25, 11.74], [2.765, 4.144, 6.45], [6.256, 7.944, 6.955], [7.927, 4.063, 10.394], [5.571, 8.524, 10.803], [8.501, 5.274, 8.192], [4.662, 1.876, 12.0], [6.557, 0.323, 5.618], [7.849, 10.387, 6.548], [6.634, 8.993, 11.937], [0.327, 9.484, 11.672], [1.267, 0.123, 5.423], [0.968, 2.774, 9.631], [5.297, 0.058, 7.906], [2.272, 2.344, 8.766], [1.971, 1.234, 7.636], [5.749, 4.013, 7.132], [7.004, 6.656, 6.337], [9.604, 8.392, 11.425], [9.967, 1.616, 23.222], [4.24, 1.62, 17.778], [3.91, 4.947, 15.235], [0.473, 5.141, 19.56], [9.822, 3.446, 19.727], [3.569, 3.365, 23.649], [2.126, 6.864, 22.127], [4.717, 5.113, 23.215], [2.892, 3.263, 18.131], [7.239, 8.622, 18.036], [2.238, 6.987, 16.278], [9.965, 5.116, 23.231], [5.967, 5.114, 21.63], [6.009, -0.137, 23.596], [0.416, 1.586, 19.606], [4.478, 5.102, 17.654], [8.817, 6.867, 23.658], [10.052, -0.019, 16.468], [8.82, -0.128, 23.657], [9.788, -0.231, 19.665], [8.818, 3.364, 23.652], [4.716, 8.611, 23.221], [0.426, 8.569, 19.616], [0.716, 8.609, 21.646], [1.765, 8.653, 18.119], [8.45, 3.477, 18.17], [0.321, 8.313, 14.635], [0.76, 3.367, 23.595], [4.548, 3.397, 19.565], [3.823, 7.924, 14.418], [7.1, 3.315, 19.906], [3.244, 8.612, 21.833], [9.773, 6.873, 19.878], [1.876, -0.13, 19.983], [3.062, 6.912, 18.231], [8.496, 1.617, 21.833], [0.76, -0.134, 23.596], [7.382, 6.866, 22.124], [7.049, 1.531, 17.868], [3.568, 6.864, 23.648], [9.968, 8.615, 23.233], [5.727, 5.07, 19.508], [8.495, 8.618, 21.846], [3.241, 5.114, 21.832], [8.372, -0.102, 18.211], [0.723, 1.615, 21.64], [9.271, 3.293, 16.216], [7.147, -0.09, 19.919], [0.715, 5.118, 21.644], [3.247, 1.613, 21.839], [6.01, 3.37, 23.596], [5.712, 1.651, 19.436], [3.569, -0.138, 23.652], [5.734, 8.616, 19.452], [1.842, 3.225, 19.925], [1.644, 1.461, 18.005], [1.858, 6.956, 19.979], [7.383, -0.133, 22.129], [9.688, 5.24, 17.944], [8.494, 5.117, 21.843], [6.008, 6.86, 23.592], [8.407, 6.861, 18.356], [7.38, 3.367, 22.124], [3.135, -0.132, 18.226], [4.716, 1.614, 23.228], [7.12, 6.915, 19.982], [5.97, 1.62, 21.645], [6.23, 3.794, 15.968], [0.759, 6.866, 23.605], [5.97, 8.61, 21.639], [2.131, 3.364, 22.123], [2.132, -0.137, 22.125], [10.356, 5.012, 16.098], [4.291, 8.63, 17.927], [7.182, 5.19, 18.103], [4.613, 6.797, 19.62], [4.625, -0.098, 19.672], [5.931, 9.694, 15.62], [0.77, 9.036, 16.318], [9.529, 1.68, 18.101], [5.862, 1.949, 16.342], [9.816, 8.34, 17.76], [0.302, 1.464, 12.717], [2.01, 5.137, 18.286], [2.8, 6.273, 14.549], [0.235, 2.045, 16.203], [7.985, 4.651, 14.859], [5.626, 8.14, 14.908], [2.247, -0.415, 16.194], [0.362, 1.668, 14.499], [5.93, 6.53, 15.951], [1.611, 3.335, 16.444]]}, "run_times": ["melt and quench of 2 cells with the learned potential PET-MAD, 64 runs (164 atoms): 2,127 to 5,883 s each on 4 vCPUs (AMD EPYC, Intel Xeon).", "r²SCAN relaxation, 125 runs (164 atoms): 100 to 627 s each on 16 vCPUs (AMD EPYC, Intel Xeon).", "HSE06 single point, 4 runs (164 atoms): 667 to 823 s each on 16 vCPUs (AMD EPYC, Intel Xeon)."]}